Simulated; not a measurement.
{"formula": "Pt2Al3", "space_group": "P-3m1", "property": "relaxed structure and ground state", "method": {"name": "revPBE+D3", "program": "dft", "in_general": "The crystal is relaxed with density functional theory in a plane-wave PAW code, using revPBE+D3, with spin. That is revPBE, a GGA functional, with the D3(BJ) correction for dispersion forces. DFT starts from a learned potential's guess (PET-MAD or PET-OMat) where that lies near the starting structure, and from the starting structure too where the guess goes far. A few collinear magnetic orders are tried wherever a moment survives, and the relaxation keeps the starting symmetry unless such an order lowers it. All this is at 0 K, for perfectly ordered crystals, without zero-point energy, spin–orbit coupling or a Hubbard U."}, "values": {"volume_Å3_per_atom": 15.53, "density_g_per_cm3": 10.07, "formation_energy_eV_per_atom": -0.923, "band_gap_eV": 0.0, "magnetic_order": "none"}, "structure": {"cell": {"a": 4.167, "c": 5.164}, "sites": [["Pt", "2d", "1/3", "2/3", 0.167], ["Al", "1a", 0, 0, 0], ["Al", "2d", "1/3", "2/3", 0.6452]], "relaxed_in": "revPBE+D3", "starting_structure": "a calculated one from the Materials Project", "before_relaxation": {"space_group": "P-3m1", "cell": {"a": 4.207, "c": 5.189}, "sites": [["Pt", "2d", "1/3", "2/3", 0.1661], ["Al", "1a", 0, 0, 0], ["Al", "2d", "1/3", "2/3", 0.6468]]}}, "notes_on_the_results": {"notes": ["Relaxed Pt₂Al₃: space group P-3m1, 5 atoms in the primitive cell, 15.53 Å³ per atom, 10.07 g/cm³", "Neighbours: Pt has 8 Al at 2.47 to 2.69 Å and 3 Pt at 2.96 Å. Al1 has 6 Pt at 2.56 Å and 6 Al at 3.02 Å. Al2 has 5 Pt (1 at 2.47, 3 at 2.59 and 1 at 2.69 Å) and 6 Al (3 at 2.84 and 3 at 3.02 Å).", "Formation energy: −0.923 eV per atom, from fcc Pt (space group Fm-3m) and fcc Al (space group Fm-3m).", "Magnetism: no moments. No lower state came from starting with parallel spins.", "Band gap (revPBE+D3): none, so it is a metal. The density of states at the Fermi level, averaged over about 0.1 eV, is 0.17 per eV per atom."]}, "run_times": {"this_calculation": ["revPBE+D3 single point, 5 runs (5 atoms): from 3 s (144 k-points, spin-polarised) to 5 s (1,152 k-points) on 4 vCPUs (AMD EPYC), summing to 21 s.", "revPBE+D3 relaxation, 2 runs (5 atoms): 6 s (525 k-points, 6 steps) and 7 s (1,152 k-points, 4 steps) on 4 vCPUs (AMD EPYC).", "revPBE+D3 single point with band energies (5 atoms, 800 k-points, bands at 330 k-points): 7 s on 4 vCPUs (AMD EPYC).", "s-dftd3, D3 dispersion energies at several volumes (5 atoms): 1 s on 4 vCPUs (AMD EPYC).", "Together these used 2.8 vCPU-minutes."]}}